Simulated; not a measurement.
{"material": "amorphous Nb₂O₅", "defect": "F in place of O", "method": "These results are calculated by density functional theory, in the hybrid HSE06 unless a key names another functional. The film is modelled by 6 periodic cells, with no surface, which were chosen from 8 for a low energy and a wide gap. First the learned potential PET-MAD-S 1.6 quenched them from the melt at about 60 K/ps, with springs to keep hot anions from pairing. r²SCAN then aged each by keeping whichever of over 100 local disturbances lowered it, and r²SCAN+rVV10 relaxed it to zero stress. Plain r²SCAN then relaxed its atoms once more. Each site is a random O atom of a cell. The film only relaxes about the defect, and isn't melted or annealed with it, so an impurity that was there during growth may be bonded otherwise. Our plane-wave PAW DFT code relaxed each charge at fixed volume and spin, first in r²SCAN (500 eV) from distorted starts and from the neighbouring charges' structures, and then in HSE06 (450 eV) from the best of those, at Γ. Spin–orbit coupling and zero-point motion are left out. Charged cells have Kumagai and Oba's correction, and vertical levels that of Gake et al., both in our own code, with the film's dielectric constants from perturbation theory in r²SCAN, at Γ in one to three of its cells.", "known_error": "In our tests, mostly on vacancies, H and main-group guests in oxides and nitrides, a site's thermodynamic level in HSE06 moved by 0.05 eV in VASP at the same structures (root mean square), by 0.2 in a cell four times as large, and by 0.2 with 60% more starts, which moved a mean of six sites by 0.1. Most hardly moved, and a few by 1 eV or more. Those starts moved HSE06's vertical levels by 0.4 eV, and formation energies in both HSE06 and r²SCAN by 0.2, apart from two sites in Si₃N₄. Where we compared them, HSE06's gaps of such cells lay from about 1.5 eV under measured ones (SiO₂ and AlN) to about 1 over (Nb₂O₅), so whether a level near an edge is in a real film's gap isn't settled.", "check_against_measurements": "In HSE06, eleven vertical levels in amorphous oxides were 0.9 eV from measured absorption, photoemission and detrapping energies (root mean square), which misses our bar of 0.6, though an absorption also has the attraction that these leave out. The error in a change was 1.2 eV, against 2.1 for predicting none. HSE06's thermodynamic levels in two silicate glasses failed against redox potentials in melts: under 80% of pairs were in order, and changes were worse than predicting none. A melt compensates each charge and these cells don't, and the errors follow the defect's charge, by about 1 eV for each unit.", "warnings": ["Some of these results are doubtful; see the notes after them."], "definitions": "A level is the Fermi level at which two relaxed charges are equal in energy, whatever barrier lies between them. A vertical level keeps the atoms of its first charge, and has no attraction between electron and hole. Each method's edges are its own highest filled and lowest empty levels of the same cell with nothing added. They can be tail states, and they and the film's own traps can lie on the miscoordinated atoms that a fast quench leaves. U is the level at which a charge gains an electron less that at which it loses one. It is given only at sites where every carrier is on or beside the defect, so its mean needn't be the difference of the mean levels. A carrier counts as spread if under about half of it lies in a sphere of 15 atoms' volume. So small a cell can't hold a shallow, hydrogen-like state. A state with no unpaired electron is spin-restricted. Each method has its own state of each charge, which is the lowest that it found, except that one with a spread carrier has to be 0.7 eV lower to count, and one with a carrier trapped elsewhere 0.5 eV. Charges that weren't tried can be lower, as the film itself can trap further carriers. A bond is any contact within 0.45 Å of the covalent radii's sum that no third atom bridges at over 80°. Formation energies have the Fermi level at the method's own valence edge, and exchange atoms with F₂ molecules and O₂ molecules. They leave out what the glass itself gained, where undoing the defect shows a gain. An atom's spin or share is that in its Voronoi cell.", "charges_tried": ["+1", "0", "−1"], "site": "5 of 6", "place_angstrom": [11.38, 7.35, 1.97], "bonds_of_the_O_that_was_there_in_r2scan": "Nb at 1.89, Nb at 1.94 Å", "the_host_cells_atoms_by_number_of_bonds_in_r2scan": {"Nb": {"4": 1, "5": 11, "6": 17, "7": 1}, "O": {"1": 2, "2": 53, "3": 20}}, "structure_before_relaxing_made_from_the_r2scan_host": {"lattice_angstrom": [[11.765, 0.346, 0.463], [0.338, 11.772, 0.193], [0.458, 0.195, 11.737]], "positions_angstrom": {"Nb1": [0.79, 10.2, 6.24], "Nb2": [12.47, 1.19, 11.89], "Nb3": [1.49, 6.69, 4.78], "Nb4": [5.29, 5.58, -1.07], "Nb5": [4.36, 4.09, 1.73], "Nb6": [7.55, 4.98, 6.65], "Nb7": [2.2, 2.2, 2.09], "Nb8": [11.24, 4.15, 4.34], "Nb9": [8.35, 6.76, 0.3], "Nb10": [4.8, 3.25, 8.21], "Nb11": [9.08, 1.04, 11.5], "Nb12": [4.01, 11.77, 6.88], "Nb13": [5.08, 6.5, 4.51], "Nb14": [8.34, 4.84, 3.07], "Nb15": [8.82, 11.55, 6.56], "Nb16": [6.08, 11.18, 3.95], "Nb17": [5.52, 1.91, 11.16], "Nb18": [8.27, 1.8, 3.25], "Nb19": [3.33, 7.57, 1.54], "Nb20": [2.2, 5.88, 8.24], "Nb21": [0.61, 7.03, 11.44], "Nb22": [7.99, 2.19, 8.16], "Nb23": [2.38, 4.13, 10.76], "Nb24": [0.87, 10.51, 2.73], "Nb25": [4.65, 8.54, 8.69], "Nb26": [7.08, 8.17, 2.81], "Nb27": [10.36, 7.91, 3.52], "Nb28": [7.58, 8.54, 6.24], "Nb29": [1.49, 10.06, 9.87], "Nb30": [3.66, 10.77, 0.98], "O31": [5.0, 7.68, 2.79], "O32": [10.03, 5.67, 3.71], "O33": [2.4, 11.08, 11.59], "O34": [6.15, 8.44, 7.46], "O35": [8.79, 1.87, 9.79], "O36": [7.27, 10.56, 5.39], "O37": [6.18, 8.22, 4.78], "O38": [1.01, 4.97, 4.19], "O39": [5.41, 7.64, 10.11], "O40": [1.24, 6.86, 9.46], "O41": [8.56, 4.01, 7.96], "O42": [12.62, 10.05, 8.58], "O43": [7.14, 1.39, 11.82], "O44": [10.91, 3.61, 5.91], "O45": [2.01, 7.26, 0.27], "O46": [4.13, 2.13, 1.07], "O47": [5.83, 4.9, 9.09], "O48": [11.71, 11.99, 1.97], "O49": [2.35, 9.48, 2.19], "O50": [8.15, 4.3, 5.12], "O51": [5.01, 11.99, 11.35], "O52": [-0.39, 7.15, 4.54], "O53": [7.17, 3.37, 2.74], "O54": [10.77, 10.81, 6.53], "O55": [2.12, 0.3, 1.94], "O56": [8.61, 5.14, 1.19], "O57": [8.76, 0.69, 4.69], "O58": [9.37, 1.28, 7.24], "O59": [3.56, 5.47, 10.35], "O60": [3.63, 4.52, 7.63], "O61": [12.64, 12.24, 10.32], "O62": [10.8, 1.99, 11.67], "O63": [3.57, 7.28, 7.94], "O64": [3.97, 2.9, 10.03], "O65": [6.37, 3.26, 7.07], "O66": [7.06, 0.58, 7.3], "O67": [2.55, 4.09, 1.18], "O68": [3.44, 6.8, 5.23], "O69": [3.22, 9.37, 9.68], "O70": [2.2, 11.53, 6.79], "O71": [5.84, 5.68, 6.0], "O72": [1.29, 6.07, 6.66], "O73": [4.59, 11.41, 5.15], "O74": [4.83, 11.02, 2.43], "O75": [0.92, 5.17, 11.52], "O76": [8.89, 7.62, 2.11], "O77": [12.29, 9.37, 11.46], "O78": [0.57, 2.5, 2.91], "O79": [7.6, 6.19, 10.76], "O80": [6.26, 2.19, 9.37], "O81": [4.62, 9.24, 12.29], "O82": [9.64, 3.17, 3.31], "O83": [1.54, 4.19, 9.13], "O84": [4.03, 1.69, 7.37], "O85": [4.74, 5.02, 3.33], "O86": [6.39, 1.06, 3.55], "O87": [2.25, 7.05, 3.0], "O88": [1.86, 2.34, 11.74], "O89": [3.43, 2.86, 3.23], "O90": [4.37, 5.96, 0.87], "O91": [8.67, 0.84, 1.8], "O92": [1.03, 11.16, 4.41], "O93": [6.87, 7.86, 0.9], "O94": [7.15, 10.0, 2.79], "O95": [8.67, 8.35, 4.41], "O96": [5.46, 3.9, 0.05], "O97": [7.09, 6.17, 3.48], "O98": [10.44, 7.38, 11.3], "O99": [9.7, 11.16, 11.33], "O100": [4.34, -1.3, 7.75], "O101": [11.19, 9.64, 3.36], "O102": [1.41, 8.65, 5.49], "O103": [8.65, 9.69, 7.24], "O104": [8.22, 6.78, 6.69], "F105": [11.38, 7.35, 1.97]}}, "gap_in_hse06_ev": 4.34, "gap_in_r2scan_ev": 3.25, "levels": [{"charges": "+1/0", "above_valence_edge_in_hse06_ev": 4.14, "below_conduction_edge_in_hse06_ev": 0.2, "above_valence_edge_in_r2scan_ev": 3.14, "notes_on_hse06": ["Here the spin changes on the atoms beside the F, and hardly on the F itself."]}, {"charges": "0/−1", "above_valence_edge_in_hse06_ev": 3.85, "below_conduction_edge_in_hse06_ev": 0.49, "above_valence_edge_in_r2scan_ev": 3.23, "notes_on_hse06": ["Here a carrier lies mainly on the film's atoms beyond the defect's first neighbours at charge −1, in a trap that the film has anyway or that the defect made."]}, {"charges": "+1/−1", "above_valence_edge_in_hse06_ev": 3.99, "below_conduction_edge_in_hse06_ev": 0.35, "above_valence_edge_in_r2scan_ev": 3.19, "notes_on_hse06": ["Here a carrier lies mainly on the film's atoms beyond the defect's first neighbours at charge −1, in a trap that the film has anyway or that the defect made."]}], "vertical_levels": [{"from_charge": "0", "to_charge": "+1", "above_valence_edge_in_hse06_ev": 3.37, "below_conduction_edge_in_hse06_ev": 0.97}], "states_in_hse06": [{"charge": "+1", "unpaired_electrons": 0, "lowest_of_the_charges_tried_at_fermi_levels": "below 3.99 eV", "formation_energy_in_hse06_ev": -4.38, "formation_energy_in_r2scan_ev": -3.58, "correction_included_in_hse06_ev": 0.02, "bonds_of_the_added_F": "Nb at 2.07, Nb at 2.13 Å", "unpaired_electrons_tried_in_either_method": [0], "starts": {"HSE06": 1, "r²SCAN": 6}, "largest_force_ev_per_angstrom": 0.031, "relaxed_positions_of_atoms_that_moved_over_0.15_angstrom": {"Nb20": [2.27, 5.76, 8.14], "Nb21": [0.64, 7.0, 11.16], "O42": [12.79, 10.15, 8.57], "O50": [8.21, 4.41, 5.19], "O70": [2.14, 11.63, 6.59], "O92": [0.91, 11.04, 4.33], "O100": [4.1, -1.33, 7.68], "O101": [11.16, 9.55, 3.22]}}, {"charge": "0", "unpaired_electrons": 1, "carriers": "on or beside the defect", "formation_energy_in_hse06_ev": -0.24, "formation_energy_in_r2scan_ev": -0.44, "bonds_of_the_added_F": "Nb at 2.06, Nb at 2.11 Å", "atoms_with_most_spin": [{"atom": "Nb27", "spin": 0.52, "from_the_added_atom_angstrom": 2.1, "bonds": "O at 1.84, O at 1.98, O at 1.98, O at 2.02, F at 2.06, O at 2.22 Å"}], "other_minima": [{"uncorrected_energy_over_this_in_hse06_ev": -0.31, "unpaired_electrons": 1, "carriers": "some trapped elsewhere in the film"}, {"uncorrected_energy_over_this_in_hse06_ev": -0.18, "unpaired_electrons": 1, "carriers": "some trapped elsewhere in the film"}], "unpaired_electrons_tried_in_either_method": [1], "starts": {"HSE06": 4, "r²SCAN": 9}, "largest_force_ev_per_angstrom": 0.044, "relaxed_positions_of_atoms_that_moved_over_0.15_angstrom": {"Nb14": [8.35, 4.82, 3.22], "Nb20": [2.27, 5.77, 8.14], "Nb21": [0.64, 7.02, 11.18], "O42": [12.76, 10.14, 8.57], "O50": [8.21, 4.42, 5.24], "O70": [2.15, 11.63, 6.65], "O100": [4.15, -1.32, 7.67], "O104": [8.12, 6.8, 6.85]}}, {"charge": "−1", "unpaired_electrons": 2, "carriers": "some trapped elsewhere in the film", "lowest_of_the_charges_tried_at_fermi_levels": "above 3.99 eV", "formation_energy_in_hse06_ev": 3.6, "formation_energy_in_r2scan_ev": 2.79, "correction_included_in_hse06_ev": 0.1, "bonds_of_the_added_F": "Nb at 2.08, Nb at 2.14 Å", "atoms_with_most_spin": [{"atom": "Nb5", "spin": 0.71, "from_the_added_atom_angstrom": 5.6, "bonds": "O at 1.86, O at 1.96, O at 2.04, O at 2.07, O at 2.08 Å"}, {"atom": "Nb14", "spin": 0.47, "from_the_added_atom_angstrom": 4.2, "bonds": "O at 1.89, O at 1.97, O at 2.02, O at 2.02, O at 2.06, O at 2.07 Å"}], "other_minima": [{"uncorrected_energy_over_this_in_hse06_ev": 0.11, "unpaired_electrons": 2}, {"uncorrected_energy_over_this_in_hse06_ev": 0.26, "unpaired_electrons": 0}], "unpaired_electrons_tried_in_either_method": [0, 2], "starts": {"HSE06": 3, "r²SCAN": 14}, "largest_force_ev_per_angstrom": 0.019, "relaxed_positions_of_atoms_that_moved_over_0.15_angstrom": {"Nb4": [5.33, 5.62, -1.22], "Nb5": [4.54, 4.24, 1.65], "Nb6": [7.48, 5.01, 6.83], "Nb7": [2.38, 2.23, 2.17], "Nb8": [11.33, 4.11, 4.18], "Nb14": [8.32, 4.79, 3.27], "Nb17": [5.59, 2.03, 11.24], "Nb20": [2.3, 5.71, 8.14], "Nb21": [0.65, 7.03, 11.15], "Nb24": [0.74, 10.37, 2.67], "Nb27": [10.25, 7.77, 3.62], "O33": [2.46, 11.05, 11.45], "O34": [6.03, 8.64, 7.42], "O42": [12.7, 10.19, 8.53], "O44": [11.17, 3.41, 5.71], "O46": [4.31, 2.22, 1.26], "O47": [5.94, 4.98, 8.91], "O48": [11.69, 11.82, 1.89], "O50": [8.2, 4.5, 5.27], "O51": [5.04, 12.12, 11.5], "O55": [2.03, 0.37, 1.65], "O70": [2.1, 11.67, 6.59], "O72": [1.37, 5.95, 6.63], "O78": [0.56, 2.67, 2.52], "O88": [1.9, 2.35, 11.48], "O89": [3.04, 2.24, 3.74], "O90": [4.39, 6.09, 0.73], "O92": [0.93, 11.09, 4.31], "O95": [8.69, 8.26, 4.53], "O96": [5.49, 3.93, -0.13], "O100": [4.01, -1.26, 7.75], "O101": [11.14, 9.48, 3.31], "O104": [8.04, 6.84, 6.91]}}], "notes_on_the_results": {"warnings": ["A later check found that this learned potential's quench tends to leave Nb₂O₅ too open. We haven't tested how that affects the defects."]}}